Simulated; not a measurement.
{"formula": "K2TaVO6", "space_group": "P4mm", "property": "relaxed structure and formation energy", "method": {"name": "r²SCAN", "program": "dft", "known_error": "On oxides and halides in our tests, it missed measured formation enthalpies by 0.07 eV per atom and volumes by 1% on average. Its competing phases and elements may have used any of our builds. Put on one zero, their energies agreed within 0.13 meV per atom in nine of ten, but about one magnetic run in fifty ended in another state."}, "notes": ["A learned potential took the relaxation's first steps, and DFT finished it. No distortion of lower symmetry was looked for, except any that an order of spins or orbitals brings, so the crystal may be unstable against one.", "The values with spin–orbit coupling rest on a further run, with no atom moved. All the others leave it out.", "The hull is built from a list of measured and predicted phases of these elements, in the same method. Most of those were relaxed by a learned potential and then loosely by DFT, which in a few left the potential's cell as it was.", "In our tests the cohesive energies of 22 transition metals missed by 0.4 eV per atom on average, and a compound carries its elements' errors in proportion.", "A label such as O1 counts that element's sites, in the structure's order.", "The formation energy is relative to bcc K, bcc Ta, bcc V and O₂ molecules.", "Our list of phases has no other structure of this formula, so none was compared."], "caution": "Some of these results are doubtful; see the notes after them.", "structure": {"cell": {"a": 5.431, "c": 4.164}, "sites": [["K", "2c", 0.5, 0, 0], ["Ta", "1a", 0, 0, 0.5099], ["V", "1b", 0.5, 0.5, 0.5414], ["O", "1a", 0, 0, 0.9612], ["O", "1b", 0.5, 0.5, 0.9328], ["O", "4d", 0.2577, 0.2577, 0.4702]], "relaxed_in": "r²SCAN", "before_relaxation": {"source": "a calculated one from the Alexandria database", "space_group": "P4mm", "cell": {"a": 5.365, "c": 4.953}, "sites": [["K", "2c", 0.5, 0, 0], ["Ta", "1a", 0, 0, 0.4985], ["V", "1b", 0.5, 0.5, 0.5008], ["O", "1a", 0, 0, 0.8651], ["O", "1b", 0.5, 0.5, 0.8376], ["O", "4d", 0.2565, 0.2565, 0.4159]]}}, "values": {"formation_energy_eV_per_atom": -2.665, "energy_above_hull_meV_per_atom": 70, "cohesive_energy_eV_per_atom": 5.8, "band_gap_eV": 1.03, "gap_is_direct": false, "least_direct_gap_eV": 1.06, "density_g_per_cm3": 5.49, "volume_Å3_per_atom": 12.28, "magnetic_order": "none", "formation_energy_with_spin_orbit_eV_per_atom": -2.663, "band_gap_with_spin_orbit_eV": 1.03, "least_direct_gap_with_spin_orbit_eV": 1.06, "dimensions_of_bonding": 3, "is_polar": true, "nearest_neighbours_Å": {"V–O": 1.63, "Ta–O": 1.88, "K–O": 2.72}, "neighbours": {"K": "12 O at 2.72 to 2.93 Å [KO₁₂ cuboctahedron]", "Ta": "6 O (1 at 1.88, 4 at 1.99 and 1 at 2.28 Å) [TaO₆ octahedron, uneven bonds, angles 85 to 95°]", "V": "5 O (1 at 1.63 and 4 at 1.88 Å) [VO₅ square pyramid; 1 more O at 2.53 Å]", "O1": "2 Ta at 1.88 and 2.28 Å (180° apart) and 4 K at 2.72 Å", "O2": "1 V at 1.63 Å and 4 K at 2.73 Å", "O3": "1 V at 1.88 Å, 1 Ta at 1.99 Å (V–O–Ta 166°) and 4 K (2 at 2.74 and 2 at 2.93 Å)"}, "shortest_distances_of_other_pairs_Å": {"K–V": 3.32, "K–Ta": 3.4, "K–K": 3.84, "Ta–V": 3.84}, "lowest_mixture_of_other_formulas": [{"formula": "KTaO3", "space_group": "Pm-3m", "share_of_atoms": 0.5, "formation_energy_eV_per_atom": -2.928, "structure_is_from": "the Materials Project"}, {"formula": "KVO3", "space_group": "Pbcm", "share_of_atoms": 0.5, "formation_energy_eV_per_atom": -2.543, "structure_is_from": "the Materials Project"}], "energy_above_that_mixture_meV_per_atom": 70}, "notes_on_the_results": {"notes": ["The crystal's relaxation moved far from the starting structure.", "Through its 6 O, Ta shares corners with 2 Ta (Ta–O–Ta 180°) and 4 V. Through its 5 O, V shares corners with 4 Ta. That count leaves out K.", "No moments survive from a start with parallel spins.", "The band gap is indirect, from Z to Γ. The least direct gap lies at Γ.", "At its size, the gap in r²SCAN is typically 20 to 40% too narrow, by our tests, and can be under half the real one."]}, "run_times": {"relaxation_and_ground_state": ["The learned potential PET-OMat, first guess at the structure, which DFT may not use (10 atoms): 9 s on 4 vCPUs (AMD EPYC).", "r²SCAN single point, 3 runs (10 atoms): from 7 s (48 k-points) to 12 s (54 k-points, spin-polarised) on 4 vCPUs (Intel Xeon), summing to 30 s.", "r²SCAN relaxation, 2 runs (10 atoms): 10 s (144 k-points, 2 steps) and 38 s (128 k-points, 12 steps) on 4 vCPUs (Intel Xeon).", "r²SCAN single point with band energies, 2 runs (10 atoms, 72 k-points): 7 s (bands at 6 k-points) and 12 s (bands at 58 k-points) on 4 vCPUs (Intel Xeon).", "r²SCAN+SOC single point with band energies (10 atoms, 48 k-points, bands at 8 k-points): 16 s on 4 vCPUs (Intel Xeon).", "Together these used 8.1 vCPU-minutes."]}}